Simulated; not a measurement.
{"material": "amorphous La₀.₇Sc₀.₃O₁.₀₉N₀.₂₇ on 4H-SiC", "family": "amorphous insulators on GaN and silicon carbide", "design": {"channel": "4H-SiC", "host": "La", "guest": "Sc", "share": 0.3, "nitrogen": 0.2}, "what": "one periodic stack of amorphous La₀.₇Sc₀.₃O₁.₀₉N₀.₂₇ and 4H-SiC(0001), with two interfaces", "formula": "La27Sc12C120H24N13O51Si120", "method": "Quenched from the melt with the learned potential PET-MAD, and partly relaxed in r²SCAN with the channel's inner planes held. The barriers use this stack's line-up, HSE06 edges for the channel, and dielectric-dependent PBE0 edges for the vibrating glass. The channel is two mirrored halves, whose backs are capped with hydrogen and face each other across a gap.", "check_against_measurements": {"summary": "Barriers for holes were compared with 18 photoemission values from three groups, mostly of simple oxides on GaN. A change of insulator within one group's values was 0.63 eV off, against 1.03 eV for predicting no change, but among the metal oxides alone it was hardly better than predicting no change. Barriers for electrons failed the same check (1.6 eV off, no better than no change), and oxynitrides, the interface's own dipole and the other properties are unchecked.", "properties": {"barrier for holes": {"bar": "missed, with an error in a change of 0.63 eV, where 0.5 was allowed and predicting no change gives 1.03", "least_change_taken_as_resolved": "0.65 eV"}}, "failed": {"barrier for electrons": "an error in a change of 1.63 eV, against a bar of 0.50 and 1.60 for predicting no change"}}, "known_limit": "Against 12 measured cases on GaN and SiC, ten of this method's conduction edges were within about 0.8 eV, as often high as low. MgO's was about 3 eV too low, and that of an oxide of Al and Ti 1.5 eV too high. So a change in the barrier for electrons between insulators was no better than predicting none.", "caveats": ["By our own rule, a cell is partly crystallised if its cations' strongest Bragg peak is over half a perfect crystal's. Glassy ones have 0.15 to 0.4 of it, and some lie between.", "The hybrid's gaps of these glasses can miss those of real films by about 2 eV either way. Silica's is 9.9 eV against a measured 8.9 (Afanas'ev and Stesmans, 2000), and MgO's barriers on GaN are 2.3 eV for holes and 0.1 for electrons, against a measured 1.2 and 2.8 (Supardan and colleagues, 2019)."], "quench_ps": 13.8, "partly_crystallised": false, "strongest_bragg_peak_of_the_cations": 0.396, "barriers_ev": {"electrons": -0.592, "holes": 1.259}, "r2scan_gap_at_one_k_point_ev": 1.101, "largest_force_left_ev_angstrom": 0.081, "structure_from_learned_potential": {"lattice_angstrom": [[9.228, 5.328, 0.0], [-9.228, 5.328, 0.0], [0.0, 0.0, 48.057]], "sites_fractional": [["Si", 0.9983, 0.5003, 0.5695], ["Si", 0.1674, 0.8362, 0.5717], ["Si", 0.0036, 0.0043, 0.5716], ["Si", 0.1668, 0.3395, 0.5701], ["Si", 0.336, 0.6681, 0.5705], ["Si", 0.3327, 0.1685, 0.5709], ["Si", 0.5007, 0.4998, 0.5714], ["Si", 0.6686, 0.8313, 0.5686], ["Si", 0.5019, 0.9985, 0.5699], ["Si", 0.6658, 0.3324, 0.5718], ["Si", 0.8344, 0.668, 0.5718], ["Si", 0.8355, 0.1677, 0.5701], ["C", 0.168, 0.6683, 0.5579], ["C", 0.335, 0.0016, 0.558], ["C", 0.1675, 0.1702, 0.5576], ["C", 0.3358, 0.5024, 0.5572], ["C", 0.5014, 0.833, 0.5567], ["C", 0.5007, 0.3335, 0.5581], ["C", 0.6673, 0.6645, 0.5571], ["C", 0.8356, 0.0011, 0.5575], ["C", 0.6677, 0.1672, 0.5575], ["C", 0.8313, 0.4998, 0.5577], ["C", 0.0012, 0.8359, 0.5581], ["C", 0.9988, 0.3342, 0.5566], ["Si", 0.1669, 0.6671, 0.5182], ["Si", 0.3333, 0.0002, 0.5183], ["Si", 0.1667, 0.167, 0.5182], ["Si", 0.334, 0.5005, 0.518], ["Si", 0.4999, 0.833, 0.5176], ["Si", 0.5002, 0.3335, 0.5184], ["Si", 0.6667, 0.6658, 0.518], ["Si", 0.8341, 0.0003, 0.518], ["Si", 0.6669, 0.1671, 0.5181], ["Si", 0.8325, 0.4999, 0.5183], ["Si", 0.0002, 0.8338, 0.5185], ["Si", 0.9996, 0.3333, 0.5177], ["C", 0.1667, 0.5, 0.5049], ["C", 0.3333, 0.8333, 0.5049], ["C", 0.1667, 1.0, 0.5049], ["C", 0.3333, 0.3333, 0.5049], ["C", 0.5, 0.6667, 0.5049], ["C", 0.5, 0.1667, 0.5049], ["C", 0.6667, 0.5, 0.5049], ["C", 0.8333, 0.8333, 0.5049], ["C", 0.6667, 1.0, 0.5049], ["C", 0.8333, 0.3333, 0.5049], ["C", 0.0, 0.6667, 0.5049], ["C", 0.0, 0.1667, 0.5049], ["Si", 0.1667, 0.5, 0.4655], ["Si", 0.3333, 0.8333, 0.4655], ["Si", 0.1667, 1.0, 0.4655], ["Si", 0.3333, 0.3333, 0.4655], ["Si", 0.5, 0.6667, 0.4655], ["Si", 0.5, 0.1667, 0.4655], ["Si", 0.6667, 0.5, 0.4655], ["Si", 0.8333, 0.8333, 0.4655], ["Si", 0.6667, 1.0, 0.4655], ["Si", 0.8333, 0.3333, 0.4655], ["Si", 0.0, 0.6667, 0.4655], ["Si", 0.0, 0.1667, 0.4655], ["C", 0.1667, 0.6667, 0.4523], ["C", 0.3333, 0.0, 0.4523], ["C", 0.1667, 0.1667, 0.4523], ["C", 0.3333, 0.5, 0.4523], ["C", 0.5, 0.8333, 0.4523], ["C", 0.5, 0.3333, 0.4523], ["C", 0.6667, 0.6667, 0.4523], ["C", 0.8333, 0.0, 0.4523], ["C", 0.6667, 0.1667, 0.4523], ["C", 0.8333, 0.5, 0.4523], ["C", 0.0, 0.8333, 0.4523], ["C", 0.0, 0.3333, 0.4523], ["Si", 0.1667, 0.6667, 0.4131], ["Si", 0.3333, 0.0, 0.4131], ["Si", 0.1667, 0.1667, 0.4131], ["Si", 0.3333, 0.5, 0.4131], ["Si", 0.5, 0.8333, 0.4131], ["Si", 0.5, 0.3333, 0.4131], ["Si", 0.6667, 0.6667, 0.4131], ["Si", 0.8333, 0.0, 0.4131], ["Si", 0.6667, 0.1667, 0.4131], ["Si", 0.8333, 0.5, 0.4131], ["Si", 0.0, 0.8333, 0.4131], ["Si", 0.0, 0.3333, 0.4131], ["C", 1.0, 0.5, 0.4001], ["C", 0.1667, 0.8333, 0.4001], ["C", 0.0, 0.0, 0.4001], ["C", 0.1667, 0.3333, 0.4001], ["C", 0.3333, 0.6667, 0.4001], ["C", 0.3333, 0.1667, 0.4001], ["C", 0.5, 0.5, 0.4001], ["C", 0.6667, 0.8333, 0.4001], ["C", 0.5, 1.0, 0.4001], ["C", 0.6667, 0.3333, 0.4001], ["C", 0.8333, 0.6667, 0.4001], ["C", 0.8333, 0.1667, 0.4001], ["Si", 1.0, 0.5, 0.3607], ["Si", 0.1667, 0.8333, 0.3607], ["Si", 0.0, 0.0, 0.3607], ["Si", 0.1667, 0.3333, 0.3607], ["Si", 0.3333, 0.6667, 0.3607], ["Si", 0.3333, 0.1667, 0.3607], ["Si", 0.5, 0.5, 0.3607], ["Si", 0.6667, 0.8333, 0.3607], ["Si", 0.5, 1.0, 0.3607], ["Si", 0.6667, 0.3333, 0.3607], ["Si", 0.8333, 0.6667, 0.3607], ["Si", 0.8333, 0.1667, 0.3607], ["C", 0.1667, 0.6667, 0.3475], ["C", 0.3333, 0.0, 0.3475], ["C", 0.1667, 0.1667, 0.3475], ["C", 0.3333, 0.5, 0.3475], ["C", 0.5, 0.8333, 0.3475], ["C", 0.5, 0.3333, 0.3475], ["C", 0.6667, 0.6667, 0.3475], ["C", 0.8333, 0.0, 0.3475], ["C", 0.6667, 0.1667, 0.3475], ["C", 0.8333, 0.5, 0.3475], ["C", 0.0, 0.8333, 0.3475], ["C", 0.0, 0.3333, 0.3475], ["H", 0.1667, 0.6667, 0.3253], ["H", 0.3333, 0.0, 0.3253], ["H", 0.1667, 0.1667, 0.3253], ["H", 0.3333, 0.5, 0.3253], ["H", 0.5, 0.8333, 0.3253], ["H", 0.5, 0.3333, 0.3253], ["H", 0.6667, 0.6667, 0.3253], ["H", 0.8333, 0.0, 0.3253], ["H", 0.6667, 0.1667, 0.3253], ["H", 0.8333, 0.5, 0.3253], ["H", 0.0, 0.8333, 0.3253], ["H", 0.0, 0.3333, 0.3253], ["Si", 0.995, 0.5002, 0.9987], ["Si", 0.1675, 0.8323, 0.9974], ["Si", 0.0064, 0.0023, 0.9992], ["Si", 0.1643, 0.336, 0.9997], ["Si", 0.3335, 0.6688, 0.0045], ["Si", 0.3347, 0.1686, 0.0014], ["Si", 0.5052, 0.5043, 0.0004], ["Si", 0.6487, 0.8251, 0.9967], ["Si", 0.4981, 0.0025, 0.0027], ["Si", 0.6667, 0.3368, 0.0004], ["Si", 0.8334, 0.6796, 0.9988], ["Si", 0.8272, 0.1621, 0.9961], ["C", 0.1625, 0.6644, 0.0128], ["C", 0.33, 0.0005, 0.0137], ["C", 0.168, 0.1719, 0.0132], ["C", 0.3337, 0.5, 0.013], ["C", 0.4968, 0.8358, 0.0151], ["C", 0.5005, 0.3353, 0.0137], ["C", 0.6639, 0.6699, 0.0134], ["C", 0.83, 0.996, 0.01], ["C", 0.6684, 0.1698, 0.0132], ["C", 0.8327, 0.5059, 0.0122], ["C", 0.0047, 0.8369, 0.013], ["C", 0.9957, 0.3321, 0.0114], ["Si", 0.1655, 0.6665, 0.0524], ["Si", 0.3319, 0.9998, 0.0526], ["Si", 0.1664, 0.1673, 0.0524], ["Si", 0.3334, 0.4998, 0.0527], ["Si", 0.5002, 0.8336, 0.0534], ["Si", 0.5006, 0.3338, 0.0526], ["Si", 0.6668, 0.6679, 0.0521], ["Si", 0.8323, 0.9987, 0.0507], ["Si", 0.668, 0.1676, 0.0523], ["Si", 0.8334, 0.5014, 0.0518], ["Si", 0.0009, 0.834, 0.0519], ["Si", 0.9984, 0.3323, 0.0515], ["C", 0.1667, 0.5, 0.0654], ["C", 0.3333, 0.8333, 0.0654], ["C", 0.1667, 1.0, 0.0654], ["C", 0.3333, 0.3333, 0.0654], ["C", 0.5, 0.6667, 0.0654], ["C", 0.5, 0.1667, 0.0654], ["C", 0.6667, 0.5, 0.0654], ["C", 0.8333, 0.8333, 0.0654], ["C", 0.6667, 1.0, 0.0654], ["C", 0.8333, 0.3333, 0.0654], ["C", 0.0, 0.6667, 0.0654], ["C", 0.0, 0.1667, 0.0654], ["Si", 0.1667, 0.5, 0.1048], ["Si", 0.3333, 0.8333, 0.1048], ["Si", 0.1667, 1.0, 0.1048], ["Si", 0.3333, 0.3333, 0.1048], ["Si", 0.5, 0.6667, 0.1048], ["Si", 0.5, 0.1667, 0.1048], ["Si", 0.6667, 0.5, 0.1048], ["Si", 0.8333, 0.8333, 0.1048], ["Si", 0.6667, 1.0, 0.1048], ["Si", 0.8333, 0.3333, 0.1048], ["Si", 0.0, 0.6667, 0.1048], ["Si", 0.0, 0.1667, 0.1048], ["C", 0.1667, 0.6667, 0.1179], ["C", 0.3333, 0.0, 0.1179], ["C", 0.1667, 0.1667, 0.1179], ["C", 0.3333, 0.5, 0.1179], ["C", 0.5, 0.8333, 0.1179], ["C", 0.5, 0.3333, 0.1179], ["C", 0.6667, 0.6667, 0.1179], ["C", 0.8333, 0.0, 0.1179], ["C", 0.6667, 0.1667, 0.1179], ["C", 0.8333, 0.5, 0.1179], ["C", 0.0, 0.8333, 0.1179], ["C", 0.0, 0.3333, 0.1179], ["Si", 0.1667, 0.6667, 0.1572], ["Si", 0.3333, 0.0, 0.1572], ["Si", 0.1667, 0.1667, 0.1572], ["Si", 0.3333, 0.5, 0.1572], ["Si", 0.5, 0.8333, 0.1572], ["Si", 0.5, 0.3333, 0.1572], ["Si", 0.6667, 0.6667, 0.1572], ["Si", 0.8333, 0.0, 0.1572], ["Si", 0.6667, 0.1667, 0.1572], ["Si", 0.8333, 0.5, 0.1572], ["Si", 0.0, 0.8333, 0.1572], ["Si", 0.0, 0.3333, 0.1572], ["C", 1.0, 0.5, 0.1702], ["C", 0.1667, 0.8333, 0.1702], ["C", 0.0, 0.0, 0.1702], ["C", 0.1667, 0.3333, 0.1702], ["C", 0.3333, 0.6667, 0.1702], ["C", 0.3333, 0.1667, 0.1702], ["C", 0.5, 0.5, 0.1702], ["C", 0.6667, 0.8333, 0.1702], ["C", 0.5, 1.0, 0.1702], ["C", 0.6667, 0.3333, 0.1702], ["C", 0.8333, 0.6667, 0.1702], ["C", 0.8333, 0.1667, 0.1702], ["Si", 1.0, 0.5, 0.2096], ["Si", 0.1667, 0.8333, 0.2096], ["Si", 0.0, 0.0, 0.2096], ["Si", 0.1667, 0.3333, 0.2096], ["Si", 0.3333, 0.6667, 0.2096], ["Si", 0.3333, 0.1667, 0.2096], ["Si", 0.5, 0.5, 0.2096], ["Si", 0.6667, 0.8333, 0.2096], ["Si", 0.5, 1.0, 0.2096], ["Si", 0.6667, 0.3333, 0.2096], ["Si", 0.8333, 0.6667, 0.2096], ["Si", 0.8333, 0.1667, 0.2096], ["C", 0.1667, 0.6667, 0.2227], ["C", 0.3333, 0.0, 0.2227], ["C", 0.1667, 0.1667, 0.2227], ["C", 0.3333, 0.5, 0.2227], ["C", 0.5, 0.8333, 0.2227], ["C", 0.5, 0.3333, 0.2227], ["C", 0.6667, 0.6667, 0.2227], ["C", 0.8333, 0.0, 0.2227], ["C", 0.6667, 0.1667, 0.2227], ["C", 0.8333, 0.5, 0.2227], ["C", 0.0, 0.8333, 0.2227], ["C", 0.0, 0.3333, 0.2227], ["H", 0.1667, 0.6667, 0.245], ["H", 0.3333, 0.0, 0.245], ["H", 0.1667, 0.1667, 0.245], ["H", 0.3333, 0.5, 0.245], ["H", 0.5, 0.8333, 0.245], ["H", 0.5, 0.3333, 0.245], ["H", 0.6667, 0.6667, 0.245], ["H", 0.8333, 0.0, 0.245], ["H", 0.6667, 0.1667, 0.245], ["H", 0.8333, 0.5, 0.245], ["H", 0.0, 0.8333, 0.245], ["H", 0.0, 0.3333, 0.245], ["N", 0.8887, 0.1852, 0.7335], ["O", 0.2607, 0.2442, 0.8484], ["La", 0.6568, 0.9807, 0.7506], ["La", 0.8778, 0.8393, 0.6388], ["O", 0.7455, 0.5243, 0.7102], ["La", 0.2655, 0.0759, 0.8163], ["O", 0.1747, 0.3474, 0.9648], ["O", 0.3678, 0.3542, 0.9065], ["N", 0.0088, 0.5892, 0.8946], ["N", 0.7127, 0.2786, 0.9069], ["O", 0.4211, 0.9383, 0.728], ["Sc", 0.8375, 0.3363, 0.6278], ["O", 0.346, 0.6742, 0.605], ["O", 0.8345, 0.1669, 0.6049], ["La", 0.1945, 0.2334, 0.6364], ["O", 0.9904, 0.4992, 0.9644], ["O", 0.5105, 0.9908, 0.6041], ["O", 0.6645, 0.321, 0.6063], ["O", 0.6681, 0.8265, 0.6029], ["O", 0.4004, 0.2968, 0.789], ["Sc", 0.233, 0.8006, 0.754], ["La", 0.8191, 0.8943, 0.94], ["O", 0.7812, 0.7244, 0.9026], ["La", 0.9293, 0.3841, 0.7599], ["La", 0.0043, 0.7987, 0.878], ["O", 0.1845, 0.9835, 0.7457], ["N", 0.5495, 0.6617, 0.8341], ["O", 0.3799, 0.553, 0.6633], ["La", 0.8155, 0.5446, 0.9347], ["O", 0.838, 0.9043, 0.7588], ["La", 0.7825, 0.845, 0.8074], ["O", 0.5454, 0.1874, 0.8386], ["O", 0.4979, 0.5024, 0.6055], ["O", 0.4964, 0.0008, 0.9694], ["O", 0.8358, 0.6743, 0.6054], ["La", 0.44, 0.17, 0.7508], ["La", 0.8567, 0.6989, 0.7464], ["O", 0.6768, 0.6118, 0.7801], ["O", 0.8654, 0.621, 0.837], ["O", 0.4024, 0.0064, 0.789], ["Sc", 0.6703, 0.9885, 0.6267], ["O", 0.5101, 0.6499, 0.7235], ["La", 0.5449, 0.6058, 0.8829], ["La", 0.46, 0.1227, 0.6381], ["O", 0.3758, 0.227, 0.6699], ["N", 0.6502, 0.9598, 0.8008], ["La", 0.8184, 0.3967, 0.8648], ["Sc", 0.3466, 0.3462, 0.9475], ["La", 0.1893, 0.9222, 0.6949], ["Sc", 0.6265, 0.1618, 0.9438], ["Sc", 0.1805, 0.2232, 0.8857], ["Sc", 0.2059, 0.9988, 0.9415], ["La", 0.4512, 0.7748, 0.6894], ["La", 0.5868, 0.4628, 0.8203], ["La", 0.4139, 0.7856, 0.8182], ["O", 0.1237, 0.3578, 0.7758], ["La", 0.8831, 0.1847, 0.684], ["N", 0.8167, 0.1603, 0.96], ["La", 0.4009, 0.5169, 0.7628], ["N", 0.5993, 0.8063, 0.9624], ["O", 0.0279, 0.6738, 0.7781], ["N", 0.1844, 0.8276, 0.9623], ["O", 0.8645, 0.3128, 0.8151], ["O", 0.1608, 0.564, 0.8356], ["O", 0.0136, 0.0768, 0.6679], ["N", 0.8305, 0.7077, 0.9645], ["O", 0.3294, 0.1706, 0.6051], ["O", 0.0092, 0.0165, 0.6059], ["La", 0.0835, 0.304, 0.8226], ["O", 0.3312, 0.8812, 0.6643], ["O", 0.6135, 0.4385, 0.8691], ["O", 0.1706, 0.838, 0.6055], ["O", 0.3354, 0.7021, 0.7748], ["O", 0.3586, 0.6619, 0.8974], ["O", 0.5036, 0.4974, 0.9665], ["O", 0.0381, 0.0175, 0.9655], ["O", 0.1624, 0.354, 0.6034], ["O", 0.0049, 0.7467, 0.6661], ["Sc", 0.6465, 0.1494, 0.8065], ["O", 0.6904, 0.1519, 0.6527], ["La", 0.1564, 0.6675, 0.6348], ["La", 0.4949, 0.455, 0.6935], ["N", 0.9575, 0.4229, 0.6647], ["O", 0.9906, 0.4952, 0.6036], ["O", 0.0355, 0.0725, 0.8047], ["La", 0.4726, 0.1948, 0.8856], ["La", 0.9858, 0.3361, 0.933], ["La", 0.3737, 0.7964, 0.9409], ["O", 0.4091, 0.0264, 0.921], ["O", 0.0712, 0.3374, 0.8815], ["O", 0.338, 0.1758, 0.9667], ["N", 0.0877, 0.6925, 0.7204], ["La", 0.0638, 0.1269, 0.7541], ["O", 0.6774, 0.2183, 0.7663], ["Sc", 0.4949, 0.6537, 0.6281], ["O", 0.6627, 0.3364, 0.9661], ["Sc", 0.1707, 0.5623, 0.8781], ["Sc", 0.9347, 0.5682, 0.69], ["Sc", 0.0451, 0.6572, 0.8185], ["N", 0.1156, 0.0263, 0.9034], ["N", 0.6395, 0.8384, 0.6576], ["O", 0.1738, 0.8445, 0.8379], ["O", 0.3563, 0.3296, 0.7314]]}, "structure_after_r2scan": {"lattice_angstrom": [[9.228, 5.328, 0.0], [-9.228, 5.328, 0.0], [0.0, 0.0, 48.057]], "sites_fractional": [["Si", 0.9975, 0.4981, 0.5692], ["Si", 0.1677, 0.8352, 0.5715], ["Si", 0.003, 0.0025, 0.5713], ["Si", 0.1667, 0.3377, 0.5698], ["Si", 0.336, 0.6658, 0.5702], ["Si", 0.3329, 0.1672, 0.5704], ["Si", 0.5005, 0.4975, 0.5705], ["Si", 0.6682, 0.829, 0.5683], ["Si", 0.5024, 0.9964, 0.5693], ["Si", 0.6651, 0.3304, 0.5713], ["Si", 0.8341, 0.666, 0.5715], ["Si", 0.8353, 0.1658, 0.5695], ["C", 0.1677, 0.6667, 0.5581], ["C", 0.3352, 0.0002, 0.5579], ["C", 0.1674, 0.1687, 0.5575], ["C", 0.3354, 0.5006, 0.5569], ["C", 0.5011, 0.8308, 0.5565], ["C", 0.5005, 0.3317, 0.5577], ["C", 0.6674, 0.6631, 0.5569], ["C", 0.835, 0.9991, 0.5573], ["C", 0.6677, 0.1657, 0.5572], ["C", 0.831, 0.4984, 0.5576], ["C", 0.0013, 0.8343, 0.5581], ["C", 0.9989, 0.3328, 0.5565], ["Si", 0.1669, 0.6668, 0.5183], ["Si", 0.3334, 0.0, 0.5182], ["Si", 0.1667, 0.1669, 0.5181], ["Si", 0.3339, 0.5002, 0.5179], ["Si", 0.4998, 0.8325, 0.5175], ["Si", 0.5003, 0.3331, 0.5182], ["Si", 0.6668, 0.6656, 0.5179], ["Si", 0.834, 0.9999, 0.5179], ["Si", 0.6669, 0.1669, 0.5179], ["Si", 0.8323, 0.4996, 0.5182], ["Si", 0.0001, 0.8335, 0.5185], ["Si", 0.9995, 0.333, 0.5176], ["C", 0.1667, 0.5, 0.5049], ["C", 0.3333, 0.8333, 0.5049], ["C", 0.1667, 1.0, 0.5049], ["C", 0.3333, 0.3333, 0.5049], ["C", 0.5, 0.6667, 0.5049], ["C", 0.5, 0.1667, 0.5049], ["C", 0.6667, 0.5, 0.5049], ["C", 0.8333, 0.8333, 0.5049], ["C", 0.6667, 1.0, 0.5049], ["C", 0.8333, 0.3333, 0.5049], ["C", 0.0, 0.6667, 0.5049], ["C", 0.0, 0.1667, 0.5049], ["Si", 0.1667, 0.5, 0.4655], ["Si", 0.3333, 0.8333, 0.4655], ["Si", 0.1667, 1.0, 0.4655], ["Si", 0.3333, 0.3333, 0.4655], ["Si", 0.5, 0.6667, 0.4655], ["Si", 0.5, 0.1667, 0.4655], ["Si", 0.6667, 0.5, 0.4655], ["Si", 0.8333, 0.8333, 0.4655], ["Si", 0.6667, 1.0, 0.4655], ["Si", 0.8333, 0.3333, 0.4655], ["Si", 0.0, 0.6667, 0.4655], ["Si", 0.0, 0.1667, 0.4655], ["C", 0.1667, 0.6667, 0.4523], ["C", 0.3333, 0.0, 0.4523], ["C", 0.1667, 0.1667, 0.4523], ["C", 0.3333, 0.5, 0.4523], ["C", 0.5, 0.8333, 0.4523], ["C", 0.5, 0.3333, 0.4523], ["C", 0.6667, 0.6667, 0.4523], ["C", 0.8333, 0.0, 0.4523], ["C", 0.6667, 0.1667, 0.4523], ["C", 0.8333, 0.5, 0.4523], ["C", 0.0, 0.8333, 0.4523], ["C", 0.0, 0.3333, 0.4523], ["Si", 0.1667, 0.6667, 0.4131], ["Si", 0.3333, 0.0, 0.4131], ["Si", 0.1667, 0.1667, 0.4131], ["Si", 0.3333, 0.5, 0.4131], ["Si", 0.5, 0.8333, 0.4131], ["Si", 0.5, 0.3333, 0.4131], ["Si", 0.6667, 0.6667, 0.4131], ["Si", 0.8333, 0.0, 0.4131], ["Si", 0.6667, 0.1667, 0.4131], ["Si", 0.8333, 0.5, 0.4131], ["Si", 0.0, 0.8333, 0.4131], ["Si", 0.0, 0.3333, 0.4131], ["C", 1.0, 0.5, 0.4001], ["C", 0.1667, 0.8333, 0.4001], ["C", 0.0, 0.0, 0.4001], ["C", 0.1667, 0.3333, 0.4001], ["C", 0.3333, 0.6667, 0.4001], ["C", 0.3333, 0.1667, 0.4001], ["C", 0.5, 0.5, 0.4001], ["C", 0.6667, 0.8333, 0.4001], ["C", 0.5, 1.0, 0.4001], ["C", 0.6667, 0.3333, 0.4001], ["C", 0.8333, 0.6667, 0.4001], ["C", 0.8333, 0.1667, 0.4001], ["Si", 1.0, 0.5, 0.3607], ["Si", 0.1667, 0.8333, 0.3607], ["Si", 0.0, 0.0, 0.3607], ["Si", 0.1667, 0.3333, 0.3607], ["Si", 0.3333, 0.6667, 0.3607], ["Si", 0.3333, 0.1667, 0.3607], ["Si", 0.5, 0.5, 0.3607], ["Si", 0.6667, 0.8333, 0.3607], ["Si", 0.5, 1.0, 0.3607], ["Si", 0.6667, 0.3333, 0.3607], ["Si", 0.8333, 0.6667, 0.3607], ["Si", 0.8333, 0.1667, 0.3607], ["C", 0.1667, 0.6667, 0.3475], ["C", 0.3333, 0.0, 0.3475], ["C", 0.1667, 0.1667, 0.3475], ["C", 0.3333, 0.5, 0.3475], ["C", 0.5, 0.8333, 0.3475], ["C", 0.5, 0.3333, 0.3475], ["C", 0.6667, 0.6667, 0.3475], ["C", 0.8333, 0.0, 0.3475], ["C", 0.6667, 0.1667, 0.3475], ["C", 0.8333, 0.5, 0.3475], ["C", 0.0, 0.8333, 0.3475], ["C", 0.0, 0.3333, 0.3475], ["H", 0.1667, 0.6667, 0.3253], ["H", 0.3333, 0.0, 0.3253], ["H", 0.1667, 0.1667, 0.3253], ["H", 0.3333, 0.5, 0.3253], ["H", 0.5, 0.8333, 0.3253], ["H", 0.5, 0.3333, 0.3253], ["H", 0.6667, 0.6667, 0.3253], ["H", 0.8333, 0.0, 0.3253], ["H", 0.6667, 0.1667, 0.3253], ["H", 0.8333, 0.5, 0.3253], ["H", 0.0, 0.8333, 0.3253], ["H", 0.0, 0.3333, 0.3253], ["Si", 0.9948, 0.4977, 0.9985], ["Si", 0.1673, 0.8321, 0.9975], ["Si", 0.0061, 0.0012, 0.999], ["Si", 0.1637, 0.3342, 0.9999], ["Si", 0.3335, 0.6667, 0.0082], ["Si", 0.3341, 0.1671, 0.0013], ["Si", 0.5062, 0.5028, 0.0005], ["Si", 0.6482, 0.824, 0.9969], ["Si", 0.497, 0.0024, 0.0028], ["Si", 0.6661, 0.3347, 0.0002], ["Si", 0.8329, 0.6776, 0.9984], ["Si", 0.8276, 0.1604, 0.9964], ["C", 0.1632, 0.6631, 0.0124], ["C", 0.3295, 0.9996, 0.0138], ["C", 0.1677, 0.1705, 0.013], ["C", 0.334, 0.4987, 0.013], ["C", 0.4966, 0.8354, 0.0151], ["C", 0.5002, 0.3337, 0.0135], ["C", 0.6641, 0.6689, 0.0133], ["C", 0.8299, 0.9946, 0.01], ["C", 0.668, 0.1683, 0.0132], ["C", 0.8327, 0.5042, 0.0119], ["C", 0.0037, 0.8354, 0.0128], ["C", 0.9958, 0.331, 0.0115], ["Si", 0.1653, 0.6663, 0.0528], ["Si", 0.3317, 1.0, 0.0526], ["Si", 0.1661, 0.1668, 0.0523], ["Si", 0.3335, 0.4991, 0.0532], ["Si", 0.5006, 0.8342, 0.0538], ["Si", 0.5007, 0.3334, 0.0525], ["Si", 0.6671, 0.6676, 0.052], ["Si", 0.8324, 0.9982, 0.0507], ["Si", 0.6678, 0.1676, 0.0522], ["Si", 0.833, 0.5008, 0.0516], ["Si", 0.0008, 0.834, 0.0517], ["Si", 0.9981, 0.3317, 0.0515], ["C", 0.1667, 0.5, 0.0654], ["C", 0.3333, 0.8333, 0.0654], ["C", 0.1667, 1.0, 0.0654], ["C", 0.3333, 0.3333, 0.0654], ["C", 0.5, 0.6667, 0.0654], ["C", 0.5, 0.1667, 0.0654], ["C", 0.6667, 0.5, 0.0654], ["C", 0.8333, 0.8333, 0.0654], ["C", 0.6667, 1.0, 0.0654], ["C", 0.8333, 0.3333, 0.0654], ["C", 0.0, 0.6667, 0.0654], ["C", 0.0, 0.1667, 0.0654], ["Si", 0.1667, 0.5, 0.1048], ["Si", 0.3333, 0.8333, 0.1048], ["Si", 0.1667, 1.0, 0.1048], ["Si", 0.3333, 0.3333, 0.1048], ["Si", 0.5, 0.6667, 0.1048], ["Si", 0.5, 0.1667, 0.1048], ["Si", 0.6667, 0.5, 0.1048], ["Si", 0.8333, 0.8333, 0.1048], ["Si", 0.6667, 1.0, 0.1048], ["Si", 0.8333, 0.3333, 0.1048], ["Si", 0.0, 0.6667, 0.1048], ["Si", 0.0, 0.1667, 0.1048], ["C", 0.1667, 0.6667, 0.1179], ["C", 0.3333, 0.0, 0.1179], ["C", 0.1667, 0.1667, 0.1179], ["C", 0.3333, 0.5, 0.1179], ["C", 0.5, 0.8333, 0.1179], ["C", 0.5, 0.3333, 0.1179], ["C", 0.6667, 0.6667, 0.1179], ["C", 0.8333, 0.0, 0.1179], ["C", 0.6667, 0.1667, 0.1179], ["C", 0.8333, 0.5, 0.1179], ["C", 0.0, 0.8333, 0.1179], ["C", 0.0, 0.3333, 0.1179], ["Si", 0.1667, 0.6667, 0.1572], ["Si", 0.3333, 0.0, 0.1572], ["Si", 0.1667, 0.1667, 0.1572], ["Si", 0.3333, 0.5, 0.1572], ["Si", 0.5, 0.8333, 0.1572], ["Si", 0.5, 0.3333, 0.1572], ["Si", 0.6667, 0.6667, 0.1572], ["Si", 0.8333, 0.0, 0.1572], ["Si", 0.6667, 0.1667, 0.1572], ["Si", 0.8333, 0.5, 0.1572], ["Si", 0.0, 0.8333, 0.1572], ["Si", 0.0, 0.3333, 0.1572], ["C", 1.0, 0.5, 0.1702], ["C", 0.1667, 0.8333, 0.1702], ["C", 0.0, 0.0, 0.1702], ["C", 0.1667, 0.3333, 0.1702], ["C", 0.3333, 0.6667, 0.1702], ["C", 0.3333, 0.1667, 0.1702], ["C", 0.5, 0.5, 0.1702], ["C", 0.6667, 0.8333, 0.1702], ["C", 0.5, 1.0, 0.1702], ["C", 0.6667, 0.3333, 0.1702], ["C", 0.8333, 0.6667, 0.1702], ["C", 0.8333, 0.1667, 0.1702], ["Si", 1.0, 0.5, 0.2096], ["Si", 0.1667, 0.8333, 0.2096], ["Si", 0.0, 0.0, 0.2096], ["Si", 0.1667, 0.3333, 0.2096], ["Si", 0.3333, 0.6667, 0.2096], ["Si", 0.3333, 0.1667, 0.2096], ["Si", 0.5, 0.5, 0.2096], ["Si", 0.6667, 0.8333, 0.2096], ["Si", 0.5, 1.0, 0.2096], ["Si", 0.6667, 0.3333, 0.2096], ["Si", 0.8333, 0.6667, 0.2096], ["Si", 0.8333, 0.1667, 0.2096], ["C", 0.1667, 0.6667, 0.2227], ["C", 0.3333, 0.0, 0.2227], ["C", 0.1667, 0.1667, 0.2227], ["C", 0.3333, 0.5, 0.2227], ["C", 0.5, 0.8333, 0.2227], ["C", 0.5, 0.3333, 0.2227], ["C", 0.6667, 0.6667, 0.2227], ["C", 0.8333, 0.0, 0.2227], ["C", 0.6667, 0.1667, 0.2227], ["C", 0.8333, 0.5, 0.2227], ["C", 0.0, 0.8333, 0.2227], ["C", 0.0, 0.3333, 0.2227], ["H", 0.1667, 0.6667, 0.245], ["H", 0.3333, 0.0, 0.245], ["H", 0.1667, 0.1667, 0.245], ["H", 0.3333, 0.5, 0.245], ["H", 0.5, 0.8333, 0.245], ["H", 0.5, 0.3333, 0.245], ["H", 0.6667, 0.6667, 0.245], ["H", 0.8333, 0.0, 0.245], ["H", 0.6667, 0.1667, 0.245], ["H", 0.8333, 0.5, 0.245], ["H", 0.0, 0.8333, 0.245], ["H", 0.0, 0.3333, 0.245], ["N", 0.8897, 0.1673, 0.7341], ["O", 0.2715, 0.2375, 0.849], ["La", 0.6586, 0.9618, 0.7511], ["La", 0.8798, 0.8356, 0.6382], ["O", 0.7457, 0.5121, 0.7095], ["La", 0.2681, 0.0633, 0.8175], ["O", 0.1765, 0.3483, 0.965], ["O", 0.3667, 0.3447, 0.907], ["N", 0.0079, 0.5784, 0.8938], ["N", 0.7165, 0.2646, 0.9071], ["O", 0.4243, 0.9244, 0.7282], ["Sc", 0.8347, 0.3307, 0.6271], ["O", 0.3466, 0.6697, 0.605], ["O", 0.8338, 0.1641, 0.6044], ["La", 0.1937, 0.2302, 0.6355], ["O", 0.9926, 0.4964, 0.9642], ["O", 0.5133, 0.986, 0.6036], ["O", 0.662, 0.3155, 0.6059], ["O", 0.6674, 0.8221, 0.6028], ["O", 0.3994, 0.2796, 0.7892], ["Sc", 0.2279, 0.7799, 0.7526], ["La", 0.815, 0.8871, 0.9403], ["O", 0.7792, 0.7218, 0.9023], ["La", 0.9315, 0.3662, 0.7605], ["La", 0.9995, 0.7857, 0.8776], ["O", 0.1899, 0.9666, 0.7468], ["N", 0.5474, 0.6482, 0.8345], ["O", 0.3859, 0.536, 0.6625], ["La", 0.8159, 0.5386, 0.9352], ["O", 0.8418, 0.8846, 0.7588], ["La", 0.7859, 0.8284, 0.8078], ["O", 0.5607, 0.1866, 0.8397], ["O", 0.498, 0.4975, 0.6046], ["O", 0.4933, 0.998, 0.9696], ["O", 0.8349, 0.6701, 0.6053], ["La", 0.4433, 0.1533, 0.7517], ["La", 0.8517, 0.6757, 0.747], ["O", 0.6711, 0.5931, 0.7806], ["O", 0.8606, 0.6034, 0.8357], ["O", 0.4185, 0.0023, 0.7921], ["Sc", 0.6732, 0.9856, 0.6261], ["O", 0.5101, 0.6288, 0.7227], ["La", 0.5424, 0.5958, 0.884], ["La", 0.4567, 0.1115, 0.6364], ["O", 0.3628, 0.1972, 0.6709], ["N", 0.6597, 0.948, 0.8004], ["La", 0.8197, 0.3811, 0.865], ["Sc", 0.3464, 0.3441, 0.9479], ["La", 0.1985, 0.9194, 0.694], ["Sc", 0.6288, 0.1553, 0.9443], ["Sc", 0.1829, 0.2145, 0.8858], ["Sc", 0.2008, 0.994, 0.9417], ["La", 0.4527, 0.7583, 0.689], ["La", 0.5842, 0.447, 0.8219], ["La", 0.4153, 0.7718, 0.8175], ["O", 0.1295, 0.3431, 0.7761], ["La", 0.8806, 0.1775, 0.6836], ["N", 0.8172, 0.1564, 0.9603], ["La", 0.4052, 0.5007, 0.7628], ["N", 0.5952, 0.8036, 0.9626], ["O", 0.0304, 0.6586, 0.778], ["N", 0.184, 0.8254, 0.9625], ["O", 0.8702, 0.2996, 0.815], ["O", 0.162, 0.5521, 0.8356], ["O", 0.0082, 0.0735, 0.6665], ["N", 0.8309, 0.7036, 0.9638], ["O", 0.3295, 0.1686, 0.6048], ["O", 0.0079, 0.014, 0.6056], ["La", 0.0873, 0.2925, 0.823], ["O", 0.3323, 0.8705, 0.6642], ["O", 0.618, 0.4324, 0.8712], ["O", 0.1729, 0.8383, 0.6056], ["O", 0.3415, 0.6896, 0.7739], ["O", 0.3564, 0.6541, 0.8979], ["O", 0.5039, 0.4945, 0.9665], ["O", 0.0362, 0.0139, 0.9651], ["O", 0.1622, 0.3519, 0.6033], ["O", 0.0084, 0.7451, 0.6666], ["Sc", 0.648, 0.1349, 0.8066], ["O", 0.689, 0.1469, 0.652], ["La", 0.1555, 0.6635, 0.6337], ["La", 0.4919, 0.4342, 0.6931], ["N", 0.9571, 0.4167, 0.6642], ["O", 0.9877, 0.4908, 0.6034], ["O", 0.0389, 0.0582, 0.8056], ["La", 0.4746, 0.1873, 0.8863], ["La", 0.984, 0.3278, 0.9332], ["La", 0.3711, 0.7946, 0.9409], ["O", 0.4086, 0.0159, 0.9206], ["O", 0.0714, 0.3259, 0.8804], ["O", 0.3359, 0.1722, 0.9664], ["N", 0.0883, 0.6766, 0.72], ["La", 0.0669, 0.1108, 0.755], ["O", 0.6801, 0.2087, 0.7668], ["Sc", 0.496, 0.6464, 0.6271], ["O", 0.6623, 0.332, 0.9658], ["Sc", 0.1704, 0.5512, 0.8781], ["Sc", 0.9363, 0.5616, 0.6894], ["Sc", 0.0429, 0.6403, 0.8186], ["N", 0.1173, 0.0162, 0.9022], ["N", 0.6409, 0.8327, 0.6574], ["O", 0.1659, 0.8292, 0.8373], ["O", 0.3584, 0.311, 0.7316]]}, "definitions": "The barrier for holes is the channel's valence edge less the insulator's, and that for electrons is the insulator's conduction edge less the channel's. By our own rule, the glass's valence edge passes over one filled level for every 20 anions, which in oxides usually puts it 0.2 to 0.7 eV under the highest, and with nitrogen can put it further. Its conduction edge passes over up to as many empty levels that are spread over fewer than ten atoms.", "run_times": ["r²SCAN and HSE06 on the channel's crystal (8 atoms): 8 s on 16 vCPUs (Intel Xeon).", "melt, quench and vibrations of the glass with PET-MAD, 6 runs (95 atoms): 594 to 1,835 s each on 4 vCPUs (AMD EPYC, Intel Xeon).", "r²SCAN relaxation of the glass in the DFT code, 6 runs (95 atoms): 384 to 1,148 s each on 16 vCPUs (Intel Xeon).", "levels of the glass in the DFT code, once with HSE06 and twice with dielectric-dependent PBE0, 6 runs (95 atoms): 436 to 797 s each on 16 vCPUs (Intel Xeon).", "melt and quench of the insulator on the channel with PET-MAD, 10 runs (271 atoms): 497 to 1,590 s each on 16 vCPUs (AMD EPYC, Intel Xeon).", "r²SCAN relaxation of the stack in the DFT code, 10 runs (367 atoms): 360 to 826 s each on 16 vCPUs (Intel Xeon)."]}